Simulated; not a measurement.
{"formula": "FeCo6Ga3", "space_group": "P2_1/m", "property": "plasma frequency and Fermi velocity", "method": {"name": "r²SCAN", "program": "The DFT code and BoltzTraP2 26.3.1", "known_error": "In our tests on 28 metals, its plasma frequencies missed the measured ones by 13% in the median and were mostly too high, most of all in the magnets Fe and FeSn, at 1.7 and 2.6 times the measured."}, "notes": ["BoltzTraP2 interpolated the bands from 13906 irreducible k-points. The sums over the Fermi surface are at 300 K, without spin–orbit coupling. The plasma frequency is Drude's, unscreened. All electrons are taken to have one mean free path λ, which isn't calculated. Correlations that make electrons heavier are left out.", "These are the figures of the magnetic order that is given, and can change much with that order.", "The remaining notes are on the crystal's structure and ground state.", "r²SCAN puts the magnetic metals Cr, Fe and Co too low in energy beside many of their compounds, so one that has been made can seem unstable, most of all where that element is among its competing phases.", "r²SCAN can give a metal moments that are too large, or that the real one lacks, and can choose the wrong order."], "structure": {"cell": {"a": 6.975, "b": 4.037, "c": 8.573, "beta": 106.34}, "sites": [["Fe", "2e", 0.0487, 0.25, 0.4007], ["Co", "2e", 0.1396, 0.25, 0.6966], ["Co", "2e", 0.3399, 0.25, 0.2983], ["Co", "2e", 0.5528, 0.25, 0.8979], ["Co", "2e", 0.7576, 0.25, 0.5062], ["Co", "2e", 0.8472, 0.25, 0.801], ["Co", "2e", 0.9572, 0.25, 0.1014], ["Ga", "2e", 0.2505, 0.25, -0.0007], ["Ga", "2e", 0.4482, 0.25, 0.6006], ["Ga", "2e", 0.6535, 0.25, 0.2016]], "relaxed_in": "r²SCAN", "starting_structure": "a calculated one from the Alexandria database"}, "values": {"plasma_frequency_eV": 4.43, "rms_fermi_velocity_1e5_m_per_s": 5.73, "resistivity_times_mean_free_path_1e-16_ohm_m2": 16.8, "lowest_plasma_frequency_eV": 4.1, "highest_plasma_frequency_eV": 4.74, "resistivity_times_mean_free_path_along_best_axis_1e-16_ohm_m2": 14.4, "resistivity_times_mean_free_path_along_worst_axis_1e-16_ohm_m2": 19.7, "spin_polarisation_of_current_percent": 93}, "ground_state": {"method": "r²SCAN", "program": "dft", "energy_above_hull_meV_per_atom": 28, "magnetic_order": "ferromagnetic"}, "notes_on_the_results": {"notes": ["The plasma frequency is 4.74 eV along b, 4.42 at 14° from the normal to the bc plane and 4.10 at 14° from c, with a root mean square of 4.43.", "The resistivity times λ is 14.4 × 10⁻¹⁶ Ω m² along b, 17.2 at 7° from the normal to the bc plane and 19.7 at 7° from c, with a harmonic mean of 16.8.", "The mean plasma frequency is 4.34 eV for the majority spin and 0.85 eV for the minority spin, which add in squares. In these sums the two spins have 0.17 and 0.10 states per eV and atom, with root-mean-square velocities of 7.02 and 1.83 × 10⁵ m/s. With one relaxation time, the current's spin polarisation is 93%, in favour of the majority spin."]}, "run_times": {"this_property": ["r²SCAN single point with band energies, 97 runs (20 atoms, 360 k-points, spin-polarised): from 51 s (bands at 160 k-points) to 2.1 min (bands at 253 k-points) on 16 vCPUs (AMD EPYC), summing to 2.6 h.", "BoltzTraP2, band interpolation and Boltzmann transport, 4 runs (20 atoms): from 15 s (25 bands, 95 irreducible k-points) to 38 s (26 bands, 1,777 irreducible k-points) on 4 vCPUs (AMD EPYC), summing to 98 s.", "BoltzTraP2, band interpolation and Boltzmann transport, 2 runs (20 atoms, 27 bands): 96 s (4,983 irreducible k-points) and 11 min (13,906 irreducible k-points) on 32 vCPUs (AMD EPYC).", "Together these used 48 vCPU-hours."]}}